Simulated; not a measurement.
{"formula": "MnCoP2", "space_group": "P2_1/m", "property": "electric field gradients and quadrupole couplings", "method": {"name": "r²SCAN", "program": "dft", "known_error": "In our tests on 74 crystals, none a known magnet or with a U, 83 quadrupole couplings lay typically 10% from the measured ones, but small ones can be far off, and in four salts with nearly degenerate d orbitals Fe's Mössbauer splittings were mostly 1.6 to 3 times too large."}, "notes": ["The gradients are for atoms at rest. Vzz is the tensor's principal value of largest size. A coupling is the size of eQVzz/h, for the isotope's tabulated quadrupole moment Q (Stone, IAEA, INDC(NDS)-0833, 2021). A site's number counts its element's sites in the structure's order.", "The gradients are those of the magnetic state, whose order, uneven filling of the orbitals or slight distortion can give a site a gradient or an asymmetry that the structure's symmetry forbids. Where it makes a site's atoms differ, the largest is given. An NQR line leaves out the hyperfine field of that order, which would split it.", "The remaining notes are on the crystal's structure and ground state.", "r²SCAN puts the magnetic metals Cr, Fe and Co too low in energy beside many of their compounds, so one that has been made can seem unstable, most of all where that element is among its competing phases.", "r²SCAN can give a metal moments that are too large, or that the real one lacks, and can choose the wrong order."], "caution": "Some of these results are doubtful; see the notes after them.", "values": {"sites": {"Mn": {"Vzz_1e21_V_per_m2": -3.77, "asymmetry": 0.66, "isotope": "55Mn", "quadrupole_coupling_size_MHz": 30.1, "highest_NQR_line_MHz": 8.43}, "Co": {"Vzz_1e21_V_per_m2": -1.14, "asymmetry": 0.57, "Vzz_axis": "at 32° to its shortest bond (to P)", "isotope": "59Co", "quadrupole_coupling_size_MHz": 11.6, "highest_NQR_line_MHz": 2.4}, "P1": {"Vzz_1e21_V_per_m2": -4.56, "asymmetry": 0.72}, "P2": {"Vzz_1e21_V_per_m2": -4.44, "asymmetry": 0.84}}}, "structure": {"cell": {"a": 5.098, "b": 3.202, "c": 5.708, "beta": 90.42}, "sites": [["Mn", "2e", 0.0011, 0.25, 0.197], ["Co", "2e", 0.5006, 0.25, 0.2951], ["P", "2e", 0.1933, 0.25, 0.5714], ["P", "2e", 0.6894, 0.25, 0.9227]], "relaxed_in": "r²SCAN", "starting_structure": "a calculated one from the Open Quantum Materials Database"}, "ground_state": {"method": "r²SCAN", "program": "dft", "energy_above_hull_meV_per_atom": 52, "magnetic_order": "antiferromagnetic"}, "notes_on_the_results": {"notes": ["By Löwdin's projections, Co's d orbitals hold 8.00 electrons, and dxy + dx²−y² − (dxz + dyz)/2 − dz² is +0.05, with z along the axis of Vzz. These counts move charge from anions to cations, so they compare only between sites with like neighbours, and to about 0.03 electron. A positive imbalance makes Vzz more positive, but uneven p orbitals, which aren't counted, often outweigh it.", "At Mn, P1 and P2, a coarser mesh of k-points may change the gradient by up to a quarter, or by 0.04 × 10²¹ V/m² where it is small.", "Where the asymmetry is near 1, Vzz's sign and axis say little."]}, "run_times": {"this_property": ["r²SCAN single point with electric field gradients, 2 runs (16 atoms, spin-polarised): 48 s (500 k-points) and 78 s (980 k-points) on 16 vCPUs (AMD EPYC).", "r²SCAN single point (16 atoms, 500 k-points, spin-polarised): 57 s on 16 vCPUs (AMD EPYC).", "Together these used 49 vCPU-minutes."]}}